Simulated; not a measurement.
{"material": "amorphous SiO₂/largely crystalline HfO₂ with an oxide layer of 75% Y and 25% Mo", "family": "dipole layers between amorphous silica and largely crystalline hafnia", "design": {"dopant": "Y", "codopant": "Mo", "share": 25}, "added_cations_1e14_per_cm2": {"Mo": 1.81, "Y": 5.44}, "method": "Learned potentials made this structure. NEP89 quenched the two films, and PET-MAD relaxed them, and then, with every mass set to 25 u, melted the middle of the stack at 5000 K, held it at 3200 K for 4.5 ps, cooled it to 1400 K in 9 ps and then to 100 K, and relaxed it. r²SCAN at 500 eV (PAW, Γ point, dipole correction) then relaxed it for up to 12 steps, towards 0.12 eV/Å. Atoms tagged 0 stayed where the potentials put them, and those tagged 2 moved as one body. The undoped stacks' and crystalline oxides' values were calculated beforehand in the DFT code, with the same PAW files. A threshold shift is the vacuum step of a blank, which is the same stack with a layer of HfO₂, less this stack's.", "check_against_measurements": "This method missed its check: for six elements, differences between mean shifts were 0.32 V off, where 0.25 was allowed and predicting no change gives 0.44. That supports a large change's direction, and not its size. The other quantities are unchecked. No measured shift was compared for Mo. Measured with Y alone, in other stacks: −0.14 V for 0.1 nm of its oxide, and −0.22 V for 0.7 nm (Zheng et al., IEEE Transactions on Electron Devices, 2022).", "limits": "There is no silicon channel, gate metal or fixed charge, and the layer was put at the interface by hand. The potentials have no explicit long-range electrostatics. PET-MAD's energies favour large dipoles more than r²SCAN's do, so it probably exaggerates differences between layers. The slab's free faces can set its gap. The melt's height is fixed by an assumed volume for each oxide, which the added thickness mostly repeats.", "note": "This is one small glass. Its step scatters from glass to glass by 0.6 to 1.2 V, depending on the layer, so only the mean of many is a prediction. A state's shares are as the DFT code divides it among the atoms, and another division would give other shares.", "zero_of_the_shifts": "The blank only adds HfO₂ to HfO₂, which should shift nothing, yet its vacuum step lies 0.26 ± 0.05 V from that of the stack with no layer, for an unknown cause. So the zero of these shifts is unsure by about that much, and those from the blank were mostly more negative than the measured ones.", "threshold_shift_of_all_cells_V": {"mean": -0.419, "standard_error": 0.08, "cells": 128, "mean_from_the_stack_with_no_layer": -0.154}, "r2SCAN": {"vacuum_step_hafnia_less_silica_eV": -1.682, "slab_gap_eV": 3.158, "highest_filled_state_shares": {"Si": 0.03, "O": 0.95, "Hf": 0.0, "Y": 0.02, "Mo": 0.0}, "lowest_empty_state_shares": {"Si": 0.0, "O": 0.4, "Hf": 0.01, "Y": 0.04, "Mo": 0.54}, "threshold_shift_V": 0.278, "largest_force_left_eV_per_angstrom": 0.098, "dopants": {"Mo": {"effective_coordination_number": 3.93, "oxygen_bond_angstrom": 1.779, "share_of_its_oxygens_on_Si": 0.12, "share_of_its_oxygens_on_Hf": 0.25}, "Y": {"effective_coordination_number": 5.03, "oxygen_bond_angstrom": 2.264, "share_of_its_oxygens_on_Si": 0.26, "share_of_its_oxygens_on_Hf": 0.56}}, "Si_O_Si_bridges": 43, "oxygens_on_one_Si": 10, "O_O_bonds": 0}, "structure_from_the_learned_potentials": {"cell_angstrom": [10.5, 10.5, 30.0], "elements": "Si O Si O O Si Si O Si O O O O Si O Si O O O O Si O Si O O Si Si Si O O O O Si O O Si O O O Si O O O Si O Si O O O O O O O Si Si O O O O O O O Si Si Si O Si O O Si O O O Hf O O O Hf Hf O Hf O O O O O O O O O O Hf O O O Hf O O O Hf O O O O O Hf O O O Hf O Hf O Hf Hf O Hf O O O O O Hf Hf O Hf Hf O O O Hf O Hf Hf O O Hf O O O Hf O Hf Hf O O O O Y Y O Y Y Y O O O Mo Mo O Y O O O O O O", "tags": "00001100011011111111101000011110101011010100110101001100111000000000110012211121221212212221111111212211222122122122121112221111221221122122211111111111111111111111111", "positions_angstrom": [[4.75, 7.036, 8.834], [2.42, 5.132, 6.089], [0.911, 1.338, 6.354], [9.968, 1.146, 5.584], [6.172, 10.357, 12.314], [7.291, 5.556, 9.54], [4.015, 5.354, 6.466], [6.361, 6.863, 9.044], [9.177, 10.267, 6.018], [10.188, 7.78, 10.106], [4.862, 2.479, 11.64], [8.077, 5.046, 8.187], [2.536, 6.278, 14.635], [3.798, 1.391, 10.979], [6.387, 4.405, 10.378], [8.448, 9.222, 16.293], [2.926, 5.274, 10.711], [7.424, 9.338, 15.093], [4.43, 1.043, 9.529], [1.91, 8.973, 9.685], [1.787, 4.827, 9.563], [4.184, 5.686, 8.075], [2.146, 9.314, 11.273], [8.884, 2.545, 8.299], [4.571, 6.675, 5.678], [6.017, 2.934, 6.441], [1.333, 4.062, 6.682], [7.252, 0.721, 11.554], [2.401, 7.834, 11.957], [6.352, 4.208, 13.168], [3.347, 10.402, 11.54], [9.097, 10.41, 7.658], [1.247, 3.15, 11.74], [2.568, 8.235, 5.697], [2.415, 2.239, 11.068], [8.727, 3.839, 7.326], [0.809, 10.006, 11.93], [7.026, 0.886, 9.941], [7.56, 3.459, 6.237], [9.309, 7.083, 11.329], [10.188, 4.301, 6.689], [7.398, 2.364, 11.932], [1.618, 2.688, 5.848], [0.97, 7.788, 9.05], [1.441, 6.27, 8.969], [10.185, 0.614, 11.605], [4.386, 8.223, 7.774], [0.04, 2.116, 12.18], [6.209, 0.022, 7.693], [9.946, 0.723, 10.033], [0.701, 8.116, 7.515], [10.209, 9.089, 5.497], [0.698, 4.07, 10.508], [3.467, 6.682, 11.411], [6.171, 10.5, 6.063], [0.667, 1.459, 7.953], [10.301, 6.414, 12.467], [4.583, 6.417, 12.504], [4.153, 7.506, 10.21], [5.818, 1.536, 5.602], [7.659, 10.104, 5.487], [1.819, 3.884, 8.204], [4.148, 8.184, 6.152], [5.887, 1.155, 8.803], [1.2, 8.951, 6.211], [4.926, 4.071, 6.049], [9.696, 1.158, 8.543], [5.078, 9.391, 5.562], [1.621, 4.06, 13.014], [6.157, 3.49, 11.728], [1.77, 10.483, 6.223], [5.759, 2.565, 8.012], [10.045, 9.348, 15.879], [4.336, 2.515, 24.088], [0.336, 9.519, 22.5], [6.802, 4.387, 20.798], [10.134, 2.256, 17.05], [0.484, 9.687, 20.291], [7.002, 7.765, 22.986], [4.231, 4.488, 19.912], [4.338, 6.014, 24.087], [3.193, 0.766, 24.51], [4.322, 0.434, 19.574], [5.635, 7.763, 24.458], [8.397, 4.735, 17.248], [0.338, 6.017, 22.5], [5.586, 9.518, 22.502], [4.838, 2.975, 17.771], [0.383, 4.265, 24.455], [8.112, 2.515, 22.697], [8.114, 6.015, 22.695], [0.734, 5.594, 13.966], [6.799, 7.735, 20.909], [1.838, 5.932, 18.616], [6.764, 0.629, 20.818], [5.355, 6.059, 20.415], [4.755, 0.579, 16.299], [1.653, 0.742, 20.914], [8.442, 4.265, 24.508], [7.962, 7.732, 19.212], [5.583, 2.516, 22.501], [3.194, 7.766, 24.509], [4.339, 3.105, 15.013], [1.248, 7.803, 20.794], [0.333, 2.514, 22.497], [9.588, 2.514, 24.084], [3.192, 4.266, 24.513], [1.82, 4.266, 16.658], [5.634, 4.264, 24.457], [9.59, 9.514, 24.088], [4.366, 7.743, 19.958], [9.587, 6.014, 24.085], [0.386, 0.766, 24.457], [10.267, 4.349, 16.705], [1.751, 4.265, 22.984], [2.864, 9.516, 22.698], [5.344, 9.445, 20.382], [5.586, 6.015, 22.5], [6.574, 9.349, 18.785], [1.132, 9.775, 18.485], [1.571, 4.288, 20.914], [8.444, 0.767, 24.512], [4.338, 9.515, 24.087], [7.001, 0.765, 22.986], [9.202, 6.246, 19.772], [0.645, 5.955, 20.252], [2.276, 6.667, 16.632], [4.077, 5.687, 16.921], [2.861, 2.516, 22.699], [2.865, 6.014, 22.698], [8.126, 4.393, 19.128], [5.634, 0.767, 24.459], [1.75, 0.764, 22.983], [3.081, 4.187, 18.207], [8.074, 7.92, 17.191], [8.113, 9.516, 22.704], [1.753, 7.765, 22.984], [9.796, 1.15, 19.942], [8.444, 7.762, 24.512], [0.385, 7.766, 24.456], [7.0, 4.265, 22.984], [9.854, 4.198, 14.716], [8.065, 0.572, 19.194], [0.805, 2.492, 20.218], [8.708, 0.259, 12.15], [6.976, 2.372, 15.613], [9.063, 9.248, 19.841], [9.746, 1.285, 14.61], [2.991, 10.429, 17.798], [6.594, 8.44, 13.332], [5.772, 7.029, 14.986], [5.414, 2.471, 20.169], [5.514, 7.479, 17.013], [4.601, 5.371, 14.353], [10.118, 3.961, 19.228], [2.232, 2.479, 18.828], [0.322, 6.25, 15.984], [5.291, 2.233, 16.165], [10.405, 0.726, 16.119], [6.559, 6.169, 18.763], [8.304, 2.917, 13.933], [7.35, 2.473, 18.954], [8.449, 5.904, 10.592], [3.374, 8.337, 16.983], [1.651, 0.687, 16.055], [8.543, 0.131, 17.22], [8.227, 7.966, 12.108]]}, "structure_after_r2SCAN": {"cell_angstrom": [10.5, 10.5, 30.0], "elements": "Si O Si O O Si Si O Si O O O O Si O Si O O O O Si O Si O O Si Si Si O O O O Si O O Si O O O Si O O O Si O Si O O O O O O O Si Si O O O O O O O Si Si Si O Si O O Si O O O Hf O O O Hf Hf O Hf O O O O O O O O O O Hf O O O Hf O O O Hf O O O O O Hf O O O Hf O Hf O Hf Hf O Hf O O O O O Hf Hf O Hf Hf O O O Hf O Hf Hf O O Hf O O O Hf O Hf Hf O O O O Y Y O Y Y Y O O O Mo Mo O Y O O O O O O", "tags": "00001100011011111111101000011110101011010100110101001100111000000000110012211121221212212221111111212211222122122122121112221111221221122122211111111111111111111111111", "positions_angstrom": [[4.75, 7.036, 8.834], [2.42, 5.132, 6.089], [0.911, 1.338, 6.354], [9.968, 1.146, 5.584], [6.119, 10.291, 12.218], [7.27, 5.538, 9.525], [4.015, 5.354, 6.466], [6.361, 6.863, 9.044], [9.177, 10.267, 6.018], [10.176, 7.722, 10.079], [4.787, 2.494, 11.604], [8.077, 5.046, 8.187], [2.526, 6.209, 14.496], [3.756, 1.381, 10.942], [6.342, 4.388, 10.328], [8.408, 9.07, 16.053], [2.948, 5.284, 10.718], [7.303, 9.226, 14.934], [4.434, 1.012, 9.522], [1.864, 9.0, 9.694], [1.811, 4.844, 9.555], [4.184, 5.686, 8.075], [2.104, 9.323, 11.28], [8.884, 2.545, 8.299], [4.571, 6.675, 5.678], [6.017, 2.934, 6.441], [1.333, 4.062, 6.682], [7.207, 0.677, 11.509], [2.378, 7.841, 11.947], [6.319, 4.195, 13.098], [3.299, 10.412, 11.54], [9.097, 10.41, 7.658], [1.229, 3.129, 11.667], [2.568, 8.235, 5.697], [2.36, 2.212, 10.947], [8.727, 3.839, 7.326], [0.765, 9.997, 11.954], [7.048, 0.861, 9.9], [7.56, 3.459, 6.237], [9.283, 7.051, 11.297], [10.188, 4.301, 6.689], [7.312, 2.324, 11.87], [1.618, 2.688, 5.848], [0.97, 7.788, 9.05], [1.507, 6.294, 8.96], [10.147, 0.6, 11.595], [4.386, 8.223, 7.774], [-0.007, 2.128, 12.106], [6.209, 0.022, 7.693], [9.93, 0.666, 10.02], [0.701, 8.116, 7.515], [10.209, 9.089, 5.497], [0.69, 4.113, 10.482], [3.464, 6.714, 11.4], [6.171, 10.5, 6.063], [0.667, 1.459, 7.953], [10.263, 6.379, 12.438], [4.628, 6.509, 12.464], [4.123, 7.534, 10.185], [5.818, 1.536, 5.602], [7.659, 10.104, 5.487], [1.819, 3.884, 8.204], [4.148, 8.184, 6.152], [5.887, 1.155, 8.803], [1.2, 8.951, 6.211], [4.926, 4.071, 6.049], [9.696, 1.158, 8.543], [5.078, 9.391, 5.562], [1.661, 3.994, 12.946], [6.106, 3.472, 11.673], [1.77, 10.483, 6.223], [5.759, 2.565, 8.012], [9.988, 9.172, 15.583], [4.344, 2.361, 23.833], [0.344, 9.365, 22.245], [6.819, 4.232, 20.558], [10.197, 2.033, 16.903], [0.482, 9.543, 20.037], [7.01, 7.611, 22.73], [4.258, 4.325, 19.68], [4.346, 5.86, 23.832], [3.201, 0.612, 24.255], [4.339, 0.274, 19.332], [5.643, 7.61, 24.203], [8.384, 4.481, 16.969], [0.346, 5.863, 22.245], [5.594, 9.364, 22.246], [4.837, 2.796, 17.533], [0.391, 4.111, 24.2], [8.12, 2.361, 22.442], [8.122, 5.862, 22.44], [0.713, 5.5, 13.887], [6.818, 7.581, 20.656], [1.862, 5.754, 18.413], [6.769, 0.463, 20.568], [5.389, 5.89, 20.167], [4.689, 0.404, 16.025], [1.664, 0.586, 20.656], [8.45, 4.112, 24.253], [7.989, 7.578, 18.967], [5.591, 2.363, 22.246], [3.202, 7.612, 24.254], [4.319, 2.96, 14.793], [1.256, 7.657, 20.53], [0.341, 2.36, 22.242], [9.596, 2.36, 23.829], [3.2, 4.112, 24.258], [1.86, 4.093, 16.423], [5.642, 4.11, 24.202], [9.598, 9.361, 23.833], [4.411, 7.571, 19.669], [9.595, 5.86, 23.83], [0.394, 0.613, 24.202], [10.313, 4.132, 16.575], [1.759, 4.112, 22.729], [2.872, 9.362, 22.443], [5.36, 9.286, 20.13], [5.594, 5.861, 22.245], [6.579, 9.186, 18.53], [1.08, 9.669, 18.205], [1.563, 4.123, 20.663], [8.452, 0.614, 24.257], [4.346, 9.362, 23.832], [7.009, 0.612, 22.731], [9.226, 6.094, 19.501], [0.648, 5.802, 20.022], [2.288, 6.56, 16.474], [4.085, 5.56, 16.736], [2.869, 2.362, 22.444], [2.873, 5.861, 22.443], [8.109, 4.248, 18.854], [5.642, 0.613, 24.204], [1.758, 0.611, 22.728], [3.105, 4.03, 17.973], [8.079, 7.756, 16.955], [8.121, 9.362, 22.449], [1.761, 7.612, 22.728], [9.787, 0.995, 19.741], [8.452, 7.609, 24.256], [0.393, 7.613, 24.201], [7.008, 4.112, 22.728], [9.899, 4.039, 14.582], [8.077, 0.427, 18.953], [0.808, 2.332, 19.96], [8.664, 0.293, 12.153], [6.955, 2.149, 15.399], [9.069, 9.095, 19.605], [9.782, 1.15, 14.457], [2.983, 10.311, 17.555], [6.465, 8.299, 13.167], [5.795, 6.881, 14.869], [5.418, 2.307, 19.927], [5.521, 7.385, 16.852], [4.588, 5.266, 14.242], [10.126, 3.814, 18.944], [2.25, 2.313, 18.591], [0.327, 6.091, 15.909], [5.262, 2.05, 15.918], [10.442, 0.515, 15.93], [6.608, 5.983, 18.525], [8.345, 2.778, 13.814], [7.35, 2.317, 18.724], [8.419, 5.855, 10.596], [3.382, 8.229, 16.807], [1.679, 0.472, 15.782], [8.562, -0.047, 17.004], [8.2, 7.971, 12.025]]}, "run_times": ["melt and quench of 2 cells with the learned potential PET-MAD, 64 runs (167 atoms): 3,238 to 5,527 s each on 4 vCPUs (AMD EPYC, Intel Xeon).", "r²SCAN relaxation, 128 runs (167 atoms): 131 to 953 s each on 16 vCPUs (AMD EPYC, Intel Xeon).", "HSE06 single point, 4 runs (167 atoms): 482 to 805 s each on 16 vCPUs (AMD EPYC, Intel Xeon)."]}